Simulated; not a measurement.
{"formula": "Cs3Bi2Br9", "space_group": "P-3m1", "property": "point defect", "of": {"defect": "interstitial Cs"}, "method": {"name": "r²SCAN+rVV10 supercell at one k-point, searched from several starting structures in PBEsol, corrected for its size, and set against HSE06's band edges", "program": "VASP 6.6.1, with our DFT code for the band edges and the permittivity, and pydefect 0.10.1 for the correction"}, "notes": ["Only its likeliest places were calculated, so a lower one may have been missed. Only the nearest neighbours are listed, so longer bonds may be left out.", "The remaining notes are on the crystal's structure and ground state.", "Without spin–orbit coupling, the gap in r²SCAN+rVV10 of a compound of Pb, Bi or Po can be far wider than the real one, as it is in PbTe and Bi₂Te₃.", "With spin–orbit coupling a gap in r²SCAN+rVV10 is usually too narrow, so it needn't be nearer the real one than the gap without."], "caution": "Some of these results are doubtful; see the notes after them.", "values": {"stable_charges": null, "transition_levels": null, "formation_energy_with_fermi_level_at_valence_band_top_eV": null, "formation_energy_with_fermi_level_in_mid_gap_eV": null}, "structure": {"cell": {"a": 7.896, "c": 9.798}, "sites": [["Cs", "1a", 0, 0, 0], ["Cs", "2d", "1/3", "2/3", 0.336], ["Bi", "2d", "1/3", "2/3", 0.8068], ["Br", "3e", 0.5, 0, 0], ["Br", "6i", 0.1638, 0.8362, 0.6593]], "relaxed_in": "r²SCAN+rVV10", "starting_structure": "a measured one from the Crystallography Open Database"}, "ground_state": {"method": "r²SCAN+rVV10", "program": "our DFT code", "energy_above_hull_meV_per_atom": 0, "magnetic_order": "none"}, "notes_on_the_results": {"notes": ["Charges from +1 to −1 were calculated, in a supercell of 56 atoms whose images lie 9.8 Å apart. There, at one mean-value k-point, away from Γ, VASP relaxed six defect structures with PBEsol, and then, with r²SCAN+rVV10, the best at each charge that the defect held. A relaxation stops, often at its first step in the second functional, once it is predicted to gain under 4 meV more in the first or 8 meV in the second, and that gain is counted. One that runs out of steps may have up to 50 meV left. The size correction (after Kumagai and Oba) uses a static permittivity taken as 9.5 to 9.7 by axis. In our DFT code's perturbation theory with r²SCAN a polar vibration is too near zero in frequency to fix the permittivity, and that vibration is taken as real and very soft.", "The band edges are HSE06's, by our DFT code, 3.1 eV apart. Aligned by the mean electrostatic potential, HSE06's valence-band top lies 0.24 eV below r²SCAN+rVV10's, and its conduction-band bottom 0.14 eV above r²SCAN+rVV10's, whose gap is 2.75 eV with the supercell's settings. These values leave out spin–orbit coupling, which narrows the ground state's gap by 0.85 eV. Unless it is said below, a deep level stays put while those edges move, so its depth changes by that edge's shift.", "The defect's levels aren't settled, since at a charge of −1 the whole cell rearranged. Started from the same rearrangement, the perfect supercell gains nothing that matters in PBEsol, so the rearrangement is the defect's own, and reaches too far for this cell.", "The study goes on without counting those runs of the defect, so none of the numbers below is settled. That leaves no calculated state at a charge of −1, though one there may be stable. It may lie far lower, so any formation energy below may be far too high, and any charge beyond those that were calculated is a guess. As the Fermi level rises through the gap, the defect's charge goes from +1 to 0. (+1/0) isn't settled: at a charge of 0, not every starting structure settled in the search for a distortion that traps its electron. It isn't known whether the defect can turn negative.", "At a charge of +1, it has 8 Br at 3.37 to 3.98 Å and 1 Cs at 3.44 Å, and one Cs atom has moved 1.7 Å away from it.", "Formation energy, not settled: 1.24 eV with the Fermi level in mid-gap (−0.33 eV at the valence-band top and 2.74 eV or less at the conduction-band bottom), under the conditions of growth that favour the defect most, with a chemical potential, counted from the element at 0 K, of −3.04 eV for Cs, in equilibrium with elemental Bi and solid Cs₃BiBr₆ from OQMD. Under the conditions that favour it least, it costs 0.34 eV more. Where the energy is below zero, the defect would form until it had moved the Fermi level.", "At a charge of −1 at least one starting structure didn't settle, or rearranged the whole cell, and is left out.", "These further numbers aren't settled. A state at a charge of −1 isn't counted, since the whole cell rearranged. If it is counted, then by r²SCAN+rVV10's own states, at +1 and −1, (+1/−1) lies 0.31 eV below the conduction-band bottom. With a calculated band mass of 0.39 free-electron masses, a hydrogen-like model would bind the electron at a charge of 0 by roughly 0.059 eV.", "Another form of this crystal is 4 meV per atom lower, so this one may be unstable to a distortion that this supercell can't hold."], "on_the_method": {"known_error": "This sort of defect wasn't checked systematically, but donors' levels deeper than 0.1 eV were 0.4 eV from measured ones on average, and anion vacancies' 0.6 eV; formation energies were 0.5 eV off for Schottky and Frenkel pairs, nearly all in halides, and a like calculation of neutral oxygen vacancies was 0.8 eV off."}}, "run_times": {"this_property": ["Our DFT code, r²SCAN single point, 2 runs (14 atoms): 8 s (18 k-points) and 23 s (100 k-points) on 4 vCPUs (AMD EPYC).", "Our DFT code, r²SCAN single point with band energies (14 atoms, 18 k-points, bands at 45 k-points): 11 s on 16 vCPUs (AMD EPYC).", "Our DFT code, r²SCAN single point with band energies (14 atoms, 18 k-points, bands at 15 k-points): 18 s on 4 vCPUs (AMD EPYC).", "Our DFT code, HSE06 single point with band energies (14 atoms, 18 k-points, bands at 2 k-points): 85 s on 16 vCPUs (Intel Xeon).", "Our DFT code, r²SCAN single point with band energies (14 atoms, 36 k-points, bands at 4 k-points): 14 s on 4 vCPUs (Intel Xeon).", "Our DFT code, r²SCAN DFPT Γ-point phonons, permittivity and Born charges with their ground state (14 atoms, 36 k-points, further k-points of its own for the field's response): 56 s on 16 vCPUs (Intel Xeon).", "pydefect, finite-size charge corrections, 10 runs: 2 to 4 s each on 4 vCPUs (AMD EPYC), summing to 25 s.", "Its runs, timed or not, include those on the perfect crystal, and any on an element, but not those behind its hull of competing phases."]}}